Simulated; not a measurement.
{"formula": "Ra2EuWO6", "space_group": "Fm-3m", "property": "relaxed structure and formation energy", "method": {"name": "r²SCAN", "program": "dft", "known_error": "On oxides and halides in our tests, it missed measured formation enthalpies by 0.07 eV per atom and volumes by 1% on average."}, "notes": ["DFT took every step of the relaxation. No distortion of lower symmetry was looked for, except any that an order of spins or orbitals brings, so the crystal may be unstable against one.", "The hull is built from a list of measured and predicted phases of these elements, in the same method. Most of those were relaxed by a learned potential and then loosely by DFT, which in a few left the potential's cell as it was.", "In our tests the cohesive energies of 22 transition metals missed by 0.4 eV per atom on average, and a compound carries its elements' errors in proportion.", "The formation energy is relative to bcc Ra, distorted bcc Eu (antiferromagnetic in r²SCAN), bcc W and O₂ molecules.", "Nearly all the compounds of Ra from which the hull is built are copies of like elements' compounds, so a missing competing phase is likelier than usual.", "r²SCAN can make the volume of a compound of divalent Eu 5% too small.", "Radium has no stable isotope, so this crystal is radioactive.", "r²SCAN can choose the wrong magnetic order in a metal."], "caution": "Some of these results are doubtful; see the notes after them.", "values": {"formation_energy_eV_per_atom": -2.961, "energy_above_hull_meV_per_atom": 0, "cohesive_energy_eV_per_atom": 5.97, "band_gap_eV": 0.0, "states_at_fermi_level_per_eV_per_atom": 0.22, "unenhanced_sommerfeld_coefficient_mJ_per_K2_per_mol_of_atoms": 0.51, "density_g_per_cm3": 9.12, "volume_Å3_per_atom": 16.09, "magnetic_order": "ferromagnetic", "kind_of_order_is_decided_in_this_method": true, "net_moment_μB_per_formula_unit": 7.0, "formation_energy_with_spin_orbit_eV_per_atom": -2.958, "band_gap_with_spin_orbit_eV": 0.0, "states_at_fermi_level_with_spin_orbit_per_eV_per_atom": null, "dimensions_of_bonding": 3, "is_polar": false, "nearest_neighbours_Å": {"W–O": 1.94, "Eu–O": 2.37, "Ra–O": 3.06}, "neighbours": {"Ra": "12 O at 3.06 Å [RaO₁₂ cuboctahedron]", "Eu": "6 O at 2.37 Å [EuO₆ octahedron]", "W": "6 O at 1.94 Å [WO₆ octahedron]", "O": "1 W at 1.94 Å, 1 Eu at 2.37 Å and 4 Ra at 3.06 Å"}, "shortest_distances_of_other_pairs_Å": {"Ra–Eu": 3.74, "Ra–W": 3.74}, "lowest_mixture_of_other_formulas": [{"formula": "Ra2WO5", "space_group": "Pnma", "share_of_atoms": 0.756, "formation_energy_eV_per_atom": -2.86, "structure_is_by_analogy": true}, {"formula": "Eu6O7", "space_group": "C2/m", "share_of_atoms": 0.217, "formation_energy_eV_per_atom": -3.15, "structure_is_from": "our own calculations"}, {"formula": "RaO", "space_group": "Fm-3m", "share_of_atoms": 0.022, "formation_energy_eV_per_atom": -2.527, "structure_is_by_analogy": true}, {"formula": "W", "share_of_atoms": 0.006}], "energy_above_that_mixture_meV_per_atom": -62}, "structure": {"cell": {"a": 8.634}, "sites": [["Ra", "8c", 0.25, 0.25, 0.25], ["Eu", "4a", 0, 0, 0], ["W", "4b", 0.5, 0.5, 0.5], ["O", "24e", 0.275, 0, 0]], "relaxed_in": "r²SCAN", "before_relaxation": {"source": "a guess, made by putting other elements into another crystal's structure, with its cell estimated from like compounds, by learned potentials and a fit to DFT's volumes", "space_group": "C2/m", "cell": {"a": 10.56, "b": 6.094, "c": 6.151, "beta": 125.1}, "sites": [["Ra", "4i", 0.2481, 0, 0.7447], ["Eu", "2a", 0, 0, 0], ["W", "2d", 0, 0.5, 0.5], ["O", "4i", 0.2751, 0, 0.2217], ["O", "8j", 0.029, 0.272, 0.3051]]}}, "notes_on_the_results": {"notes": ["The values with spin–orbit coupling rest on a further run, with no atom moved and the spins started along c. All the others leave it out. The states vary steeply with energy near the Fermi level, so their average can be far from the density at that level itself.", "The states at the Fermi level are averaged over about 0.1 eV. Its bands overlap so little that this average may be what gives it most of them, so they and the Sommerfeld coefficient are only rough.", "The crystal's relaxation began in space group C2/m with 10 atoms in the primitive cell, and ended within 0.03 Å of the higher symmetry of space group Fm-3m.", "Through its 12 O, Ra shares faces with 6 Ra, 4 Eu and 4 W, and corners with 12 Ra. Through its 6 O, Eu shares faces with 8 Ra, and corners with 6 W. Through its 6 O, W shares faces with 8 Ra, and corners with 6 Eu.", "Another structure of this formula, one built by analogy with a form of Ba₂CaWO₆, in space group I4/m, is level with the crystal, and has nearly the same volume.", "The relaxed crystal is itself among the listed phases, one built by analogy with a form of Ba₂CaWO₆.", "Any gap is under 0.05 eV, as the valence and conduction bands touch or nearly do. r²SCAN puts europium's filled 4f states too high, which often closes a gap, and then makes its magnetic order unreliable. In that functional the crystal's electrons nearly fill whole bands, so the real one may well be a semiconductor.", "With spin–orbit coupling it has no gap, as the valence and conduction bands, of both spins together, overlap by at least 0.03 eV. Without it there is none, as they touch."]}, "run_times": {"relaxation_and_ground_state": ["r²SCAN single point (10 atoms, 60 k-points, spin-polarised): 70 s on 4 vCPUs (Intel Xeon).", "r²SCAN single point, 8 runs (spin-polarised, light settings): from 15 s (20 atoms, 96 k-points) to 3.8 min (10 atoms, 192 k-points) on 16 vCPUs, summing to 14 min.", "r²SCAN relaxation, 7 runs (spin-polarised): from 3.1 min (10 atoms, 6×6×6 k-mesh, 5 steps) to 24 min (40 atoms, 60 k-points, 16 steps) on 16 vCPUs (Intel Xeon), summing to 59 min.", "r²SCAN single point with band energies, 4 runs (10 atoms, 8×8×8 k-mesh, spin-polarised): from 65 s (bands at 50 k-points) to 5.2 min (bands at 402 k-points) on 16 vCPUs, summing to 11 min.", "r²SCAN single point with density of states (10 atoms, 5×5×5 k-mesh, 10×10×10 k-mesh for the density of states, spin-polarised): 62 s on 16 vCPUs (Intel Xeon).", "r²SCAN+SOC single point with density of states (10 atoms, 5×5×5 k-mesh, 10×10×10 k-mesh for the density of states): 9.5 min on 16 vCPUs (Intel Xeon).", "r²SCAN+SOC single point with band energies (10 atoms, 5×5×5 k-mesh, bands at 16 k-points): 3.2 min on 16 vCPUs (Intel Xeon).", "Together these used 26 vCPU-hours."]}}